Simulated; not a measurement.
{"step": "Rh(cod)(Cp)* + H* → Rh(cod)* + CpH*", "covered_by": "H*, 16 in the cell, or 10.2 a nm²", "abbreviations": {"cod": "1,5-cyclooctadiene, C8H12", "CpH": "cyclopentadiene, C5H6", "Cp": "cyclopentadienyl, C5H5"}, "face": "Rh(111)", "about": "Part of a network of reactions for the thermal atomic layer deposition of Rh on itself. The slab was cut from the crystal at rev-vdW-DF2's lattice (a = 3.811 Å), and is 6.6 Å thick, with its lowest 50% of atoms held. In rev-vdW-DF2's tests of this slab with Cl, CO and an adatom, a finer k-mesh than the energies' moved an energy of adsorption by up to 0.01 eV (0.6%), a wider cell (where the site was the same) by 0.04 eV (2.1%), and more held layers by 0.06 eV (3.0%), where the percentages are of those energies' mean size. The clean slab has no moment in rev-vdW-DF2, but r²SCAN+rVV10 has a magnetic state that is 3 meV an atom lower, which isn't used.", "method": "Plane-wave PAW DFT in our DFT code. rev-vdW-DF2 made the structures and vibrations, from starts that learned potentials proposed, and r²SCAN+rVV10, optB88-vdW and RPBE are single points on those structures. optB88-vdW is close kin to rev-vdW-DF2, so their agreement shows little. RPBE has no dispersion, so it binds large fragments too weakly, to the slab and to each other. A star marks what is adsorbed. Energies are electronic, with no zero-point energy unless they say so. PET-MAD ran with D3 dispersion. The slab is Rh100, with its lowest 50 atoms held, in a cell of 1.57 nm² by 27.5 Å, with a dipole correction. Its k-mesh is 2×2 shifted for structures and 3×3 for energies, which are extrapolated from a Gaussian smearing of 0.2 eV. Each energy had a search for lower electronic states. rev-vdW-DF2's also tested for a magnet, and the other methods have spin only where it found one. In a bond or a structure the slab's atoms are marked (s) and the layer's (l), and z is from the slab's highest atom under the layer alone. Atoms count as bonded within 1.22 times the sum of their covalent radii plus 0.1 Å, and hollows of different stacking aren't told apart. Wavenumbers are with the slab held still, so by the reduced mass the stretch of a bond to one of its atoms is too low, by up to about half where that atom is much the lighter. The layer is held still too, so the stretch of a heavy atom's bond to one of its light atoms can be several times too low. The layer's copies are spectators, and whatever the equation names is added to them. Every structure has that same count, which stay whole on the slab but are arranged anew, and its energy is taken against the layer alone, as its own search arranged it, which needn't be the lowest way. What is added can squeeze the spectators into the rest of a small cell, which can cost more than on a wide face at this coverage. Only a metal atom that is added, bare or in a complex, may bond to spectators, and not if one of its ligands is their like. Any other bond to one counts as another species, and so as another step. Whether such a layer would form, or last at a process's temperature, isn't tested here. Each reactant and product is at its lowest found, in a cell of its own with the whole layer. But Rh(cod)(Cp)* was sought by landing the free molecule, so a lower form may lie behind a barrier. A path may pass through such a form, and the values still count from the given one.", "the_layer_alone_in_rev-vdW-DF2": {"copies_by_their_bonds": {"H to 3 Rh": 16}}, "search": "The learned potential PET-MAD began 64 scans, tried tops in 96 further arrangements of the spectators, and refined the lowest. DFT tried 3 of its lowest paths, and a lower one may exist. Moves between sites, of the spectators too, are taken to be faster than the step.", "known_errors": ["Against 15 barriers of small molecules on Ru, Rh, Ir and NiAl, derived from measurements (three are those of functionals that match molecular beams, one of them RPBE), the mean absolute error was 0.41 eV (46% of the mean size) in rev-vdW-DF2, 0.50 (55%) in r²SCAN+rVV10, 0.35 (39%) in optB88-vdW and 0.16 (18%) in RPBE. On average rev-vdW-DF2 put the 7 from the gas 0.56 eV (77%) too low, the 5 splittings on the surface 0.29 eV (31%) too low and the 3 recombinations 0.28 eV (22%) too high. In rev-vdW-DF2, 29 differences between them of over 0.2 eV (0.87 on average) were 58% off, and 86% had the right sign. So rev-vdW-DF2 missed our pass mark (0.2 eV and 25%, with differences under 50% off and 85% right in sign). RPBE met it. Trends between faces are barely tested. No measured case had a halogen, a precursor or a large ligand, or was on Mo or a silicide.", "In all 26 whole reactions that were checked against tabulated enthalpies (of metal halides, carbonyls and RuO₄), all four methods put the way from the gaseous precursor to the film too far uphill, by a mean 1.6 to 1.9 eV a molecule (47% to 57% of the mean size). Their spread doesn't show this error, and how it's shared among the steps is unknown.", "That check is of clean faces. Among spectators only two values were checked, water's binding among O on Ru and CO's barrier to burning among O on Rh (with 0.44 of a layer, against the measured 0.5), and the mean absolute error was 0.18 eV (20% of the mean size) in rev-vdW-DF2, 0.33 (37%) in r²SCAN+rVV10, 0.18 (21%) in optB88-vdW and 0.27 (30%) in RPBE. These are too few for a pass.", "A lower arrangement may exist. A fragment that is no step's reactant has seldom had such a start.", "It found one for 1 of the 2 that had none.", "In 14 random cases with no spin in the narrower cells, VASP's r²SCAN+rVV10 gave the saddles' heights over their two ends within 0.008 eV of this program's on average (1.0% of their mean size), and 0.04 eV at worst."], "outcome": "On the lowest proposed path DFT couldn't converge this step's saddle, so the barrier is only an estimate, which may be too high or too low. The top is no stationary point: DFT relaxed it with its reacting coordinates held where PET-MAD's path was highest, and with springs on any other bond within the adsorbate that was about to part. Its distances from the slab were held too, as a first relaxation slid away from that point or was otherwise unsound. ", "in_rev-vdW-DF2": {"apart": {"Rh(cod)(Cp)*": "C to 1 Rh (×5)", "H*": "H to 3 Rh"}, "at_the_top": {"bonds_to_the_slab_Å": {"C22–Rh(s)": [2.18], "C24–Rh(s)": [2.13], "C26–Rh(s)": [2.18], "C28–Rh(s)": [2.22], "C30–Rh(s)": [2.24], "H32–Rh(s)": [1.78, 1.82, 1.9]}, "own_bonds_Å": {"Rh1–C2": 2.1, "Rh1–C4": 2.11, "C2–C4": 1.43, "C4–C6": 1.51, "C6–C9": 1.54, "Rh1–C12": 2.07, "C9–C12": 1.52, "Rh1–C14": 2.08, "C12–C14": 1.42, "C14–C16": 1.51, "C2–C19": 1.52, "C16–C19": 1.55, "C22–C24": 1.48, "C24–C26": 1.48, "C26–C28": 1.43, "Rh1–C30": 2.46, "C22–C30": 1.46, "C28–C30": 1.48}, "bader_charge_e": 0.04, "bader_charges_e": {"Rh1": 0.41, "C2": -0.06, "C4": -0.06, "C6": 0.05, "C9": 0.05, "C12": -0.07, "C14": -0.08, "C16": 0.06, "C19": 0.05, "C22": -0.13, "C24": -0.08, "C26": -0.1, "C28": -0.12, "C30": -0.19}, "work_function_eV": {"the_layer_alone": 5.46, "with_it": 3.68}, "wavenumbers_cm-1": "6 15 29 39 43 64 126 146 151 159 170 233 248 270 326 347 352 374 399 454 469 496 510 544 576 655 658 671 722 745 750 761 773 776 795 802 811 836 854 867 875 877 910 923 925 956 958 964 976 989 990 1007 1031 1056 1068 1142 1151 1166 1192 1210 1211 1213 1241 1245 1272 1280 1284 1310 1314 1315 1344 1347 1347 1412 1424 1436 1441 1444 1464 2909 2910 2949 2955 2967 2969 2981 2991 2994 3002 3004 3015 3022 3054 3061 3078 3089", "to_the_nearest_spectators_Å": ["H32–H(l) 2.66", "H32–H(l) 2.75", "H32–H(l) 2.77"]}}, "notes": ["Some of the clean face's values are from a cell of another width.", "The clean face's top is no saddle."], "run_times": ["a search for a fragment's layers with the learned potential PET-MAD (137 atoms): 1,607 s on 16 vCPUs (AMD EPYC).", "anneals by molecular dynamics, and relaxations with a learned potential, and not DFT (116 atoms): 69 s on one shared H100.", "relaxations with a learned potential, and not DFT (116 atoms): 1 s on one shared H100.", "rev-vdW-DF2 relaxation of a slab in our DFT code, 4 runs (116 atoms): 57 to 90 s each on 16 vCPUs (AMD EPYC).", "rev-vdW-DF2 single point on a slab in our DFT code, with a search for lower electronic states, 4 runs (116 to 148 atoms): 74 to 1,194 s each on 16 vCPUs (AMD EPYC).", "a search for a fragment's poses with the learned potential PET-MAD (131 atoms): 1,422 s on 16 vCPUs (AMD EPYC).", "a search for a step's saddles with the learned potential PET-MAD, 2 runs (132 to 148 atoms): 8,100 to 9,159 s each on 16 vCPUs (AMD EPYC, Intel Xeon).", "a search for a fragment's poses among spectators with the learned potential PET-MAD (147 atoms): 1,070 s on 16 vCPUs (AMD EPYC).", "rev-vdW-DF2 search for a saddle and its ends in our DFT code, with the learned potential PET-MAD choosing the steps (148 atoms): 15,398 s on 16 vCPUs (AMD EPYC).", "r²SCAN+rVV10 single point on a slab in our DFT code, with a search for lower electronic states, 2 runs (116 to 148 atoms): 523 to 533 s each on 16 vCPUs (AMD EPYC).", "optB88-vdW single point on a slab in our DFT code, with a search for lower electronic states, 2 runs (116 to 148 atoms): 119 to 197 s each on 16 vCPUs (AMD EPYC).", "RPBE single point on a slab in our DFT code, with a search for lower electronic states, 2 runs (116 to 148 atoms): 121 to 144 s each on 16 vCPUs (AMD EPYC).", "rev-vdW-DF2 relaxation of a held top in our DFT code, with the learned potential PET-MAD choosing the steps (148 atoms): 330 s on 16 vCPUs (Intel Xeon).", "rev-vdW-DF2 force constants of an adsorbate by finite differences in our DFT code, 6 runs (148 atoms): 953 to 4,519 s each on 16 vCPUs (AMD EPYC, Intel Xeon)."]}